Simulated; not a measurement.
{"formula": "SrAu2GaAl", "space_group": "P4/nmm", "property": "electric field gradients and quadrupole couplings", "method": {"name": "r²SCAN", "program": "dft", "known_error": "These runs use's own PAW data, which differ from the ground state's."}, "notes": ["The gradients are for atoms at rest. Vzz is the tensor's principal value of largest size. A coupling is the size of eQVzz/h, for the isotope's tabulated quadrupole moment Q (Stone, IAEA, INDC(NDS)-0833, 2021). A site's number counts its element's sites in the structure's order.", "Spin–orbit coupling is left out, which can move the gradients at and beside Au. In our tests it moved some heavy elements' by next to nothing, and Bi's in Bi₂Se₃ by over half."], "caution": "Some of these results are doubtful; see the notes after them.", "structure": {"origin_choice": 2, "cell": {"a": 4.484, "c": 10.597}, "sites": [["Sr", "2c", 0.25, 0.25, 0.245], ["Au", "2a", 0.75, 0.25, 0], ["Au", "2c", 0.25, 0.25, 0.6258], ["Ga", "2c", 0.25, 0.25, 0.8723], ["Al", "2b", 0.75, 0.25, 0.5]], "relaxed_in": "r²SCAN", "starting_structure": "a calculated one from the Open Quantum Materials Database"}, "values": {"sites": {"Sr": {"Vzz_1e21_V_per_m2": 1.22, "asymmetry": 0.0, "isotope": "87Sr", "quadrupole_coupling_size_MHz": 8.97, "highest_NQR_line_MHz": 1.49}, "Au1": {"Vzz_1e21_V_per_m2": 5.36, "asymmetry": 0.0, "Vzz_axis": "along c", "isotope": "197Au", "quadrupole_coupling_size_MHz": 70.9, "highest_NQR_line_MHz": 35.4}, "Au2": {"Vzz_1e21_V_per_m2": 4.12, "asymmetry": 0.0, "Vzz_axis": "along c (towards a neighbouring Ga)", "isotope": "197Au", "quadrupole_coupling_size_MHz": 54.5, "highest_NQR_line_MHz": 27.2}, "Ga": {"Vzz_1e21_V_per_m2": null}, "Al": {"Vzz_1e21_V_per_m2": -0.59, "asymmetry": 0.0, "isotope": "27Al", "quadrupole_coupling_size_MHz": 2.09, "highest_NQR_line_MHz": 0.627}}}, "ground_state": {"method": "r²SCAN", "program": "dft", "energy_above_hull_meV_per_atom": 2, "magnetic_order": "none"}, "notes_on_the_results": {"notes": ["In 10²¹ V/m², Vzz comes out as −0.26 (asymmetry 0.00) at Ga. That isn't given as a value, since it changes much with the k-points.", "At Au2, a coarser mesh of k-points changes the gradient by 13%.", "By Löwdin's projections in the DFT code, Au1's d orbitals hold 9.60 electrons, and dxy + dx²−y² − (dxz + dyz)/2 − dz² is 0.00, with z along the axis of Vzz; Au2's d orbitals hold 9.56 electrons, and dxy + dx²−y² − (dxz + dyz)/2 − dz² is −0.01, with z along the axis of Vzz. These counts move charge from anions to cations, so they compare only between sites with like neighbours, and to about 0.03 electron. A positive imbalance makes Vzz more positive, but uneven p orbitals, which aren't counted, often outweigh it.", "The gradient at Au1 and Au2 is less sure than the known error says. Those of linear gold(I) were 11 to 38% too small, and those of square-planar gold(III) up to 1.9 mm/s off, most of all where the measured one is near zero.", "At Sr and Al, a coarser mesh of k-points may change the gradient by up to a quarter, or by 0.04 × 10²¹ V/m² where it is small."]}, "run_times": {"this_property": ["r²SCAN single point with electric field gradients (10 atoms, 1,960 k-points): 69 s on 4 vCPUs (Intel Xeon).", "r²SCAN single point with electric field gradients on a coarser k-mesh as a check (10 atoms, 864 k-points): 43 s on 4 vCPUs (Intel Xeon).", "r²SCAN single point (10 atoms, 432 k-points): 32 s on 4 vCPUs (AMD EPYC).", "Together these used 9.6 vCPU-minutes."]}}